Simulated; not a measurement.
{"formula": "Ba2Ti4O9F2", "space_group": "C2/m", "property": "refractive index and optical absorption", "method": {"name": "r²SCAN by independent particles, moved to HSE06's gap, without excitons, local fields, phonons or spin–orbit coupling", "program": "dft", "known_error": "In our tests on 54 crystals with direct gaps over 1.2 eV, it missed the refractive index measured below the gap by 3% on average, while Abbe numbers were about a quarter too high, and absorption near the edge was often only half the measured."}, "notes": ["The onsets share the error of HSE06's gap. In our tests on 35 oxides of early transition metals to which it gave over 4 eV, HSE06's gap was always wider than the measured one, mostly an edge of absorption, by 1.0 eV on average.", "Coordinates of k are in the reciprocal axes of the conventional cell.", "The remaining notes are on the crystal's structure and ground state.", "The gap in r²SCAN is typically 20 to 30% too narrow, by our tests."], "structure": {"cell": {"a": 14.779, "b": 3.906, "c": 10.372, "beta": 133.64}, "sites": [["Ba", "4i", 0.4267, 0, 0.1461], ["Ti", "4i", 0.1182, 0, 0.5467], ["Ti", "4i", 0.1665, 0, 0.2333], ["O", "2a", 0, 0, 0], ["O", "4i", 0.0618, 0, 0.6602], ["O", "4i", 0.1194, 0, 0.35], ["O", "4i", 0.3045, 0, 0.7565], ["O", "4i", 0.3536, 0, 0.4359], ["F", "4i", 0.2154, 0, 0.0759]], "relaxed_in": "r²SCAN", "starting_structure": "a guess, made by putting other elements into another crystal's structure, and relaxing or resizing it with learned potentials"}, "values": {"refractive_index_at_long_wavelengths": 2.1, "electronic_permittivity": 4.39, "refractive_index_at_589_nm": 2.16, "refractive_index_at_589_nm_by_polarisation": {"perpendicular to the ab plane": 2.13, "along b": 2.14, "along a": 2.2}, "birefringence_at_long_wavelengths": 0.071, "birefringence_at_589_nm": 0.08, "abbe_number": 24, "onset_of_direct_absorption_at_1_per_μm_eV": 4.29, "onset_above_band_gap_eV": 0.18, "onset_of_direct_absorption_at_10_per_μm_eV": 4.85, "direct_absorption_at_589_nm_per_μm": 0, "efficiency_of_an_ideal_solar_cell_0.5_μm_thick_by_direct_absorption_percent": 0.0}, "ground_state": {"method": "r²SCAN", "program": "dft", "energy_above_hull_meV_per_atom": 2, "magnetic_order": "none"}, "notes_on_the_results": {"notes": ["Every transition is moved up by 1.17 eV, which makes the least direct gap 4.27 eV, as in HSE06. The band gap in HSE06 is 4.11 eV, and without phonons nothing is absorbed between the two.", "The transition across r²SCAN's least direct gap, at the zone-boundary point k = (0, 0, 0.5), is weak: its Kane energy 2|p|²/m is 0.18 eV, as a mean over polarisations. The first transition at that point whose mean Kane energy is 1 eV or more lies 0.64 eV higher.", "Some polarisation reaches 1 per μm at 4.27 eV, and at 4.73 eV all of them do, a spread of 0.46 eV. The first polarisation lies along b and the last nearly perpendicular to the ab plane, 90° apart.", "Up to 11 eV, the mean ε₂, smoothed, has peaks of 6.0 at 5.4 eV and 5.5 at 8.2 eV."]}, "run_times": {"this_property": ["HSE06 single point with band energies (17 atoms, 60 k-points, bands at 6 k-points): 34 s on 16 vCPUs (AMD EPYC).", "r²SCAN single point with independent-particle optics, 2 runs (17 atoms, 81 k-points): 27 s (1 k-point for the optics, 57 empty bands) and 11 min (79 empty bands) on 4 vCPUs (AMD EPYC).", "Together these used 54 vCPU-minutes."]}}